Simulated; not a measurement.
{"formula": "Ti5Si3", "space_group": "P6_3/mcm", "property": "electron–phonon coupling and superconductivity", "method": {"name": "Harmonic phonons and their coupling to the electrons by linear response in r²SCAN, without spin–orbit coupling, and then the isotropic Eliashberg equations, with an assumed μ* of 0.13, the conventional value (arXiv:cond-mat/9604124), which we take at the phonons' root mean square energy", "program": "dft", "known_error": "In our tests on 39 superconductors it gave 0.3 to 5.5 times the measured transition temperature, and typically 1.3 times, on 20 its λ was typically 1.5 times the value inferred from experiment, and a few metals that hardly superconduct, or don't, got transitions of up to 12 K."}, "notes": ["The mesh of phonons stands for a supercell 15 Å wide. The electrons' smearing of 0.4 eV, with which the phonons were calculated, can hide a weak charge-density wave.", "A transition temperature of zero means that none was found down to 0.1 K."], "structure": {"cell": {"a": 7.446, "c": 5.109}, "sites": [["Ti", "4d", "1/3", "2/3", 0], ["Ti", "6g", 0.2505, 0, 0.25], ["Si", "6g", 0.608, 0, 0.25]], "relaxed_in": "r²SCAN", "starting_structure": "a measured one from the Crystallography Open Database"}, "values": {"electron_phonon_coupling_lambda": 0.26, "lambda_by_the_element_that_moves": {"Ti": 0.18, "Si": 0.08}, "three_lowest_branches_share_of_lambda_percent": 16, "most_strongly_coupled_share_of_the_zone_that_gives_half_of_lambda_percent": 45, "superconducting_temperature_K": 0.0, "superconducting_temperature_at_other_mu_star_K": {"0.10": 0, "0.16": 0}, "superconducting_temperature_anisotropic_K": 0.0, "sommerfeld_coefficient_with_phonon_enhancement_mJ_per_K2_per_mol_of_formula_units": 11, "states_of_both_spins_at_fermi_level_per_eV_per_atom": 0.46, "plasma_energy_eV": 2.6, "root_mean_square_fermi_speed_1e6_m_per_s": 0.29, "coupling_weighted_logarithmic_mean_phonon_energy_meV": 24, "coupling_weighted_root_mean_square_phonon_energy_meV": 28, "lambda_times_mean_square_phonon_energy_meV2": 200, "phonon_energy_below_which_half_of_lambda_lies_meV": 23, "highest_phonon_energy_meV": 56}, "ground_state": {"method": "r²SCAN", "program": "dft", "energy_above_hull_meV_per_atom": 0, "magnetic_order": "none"}, "notes_on_the_results": {"notes": ["With an eighth of the points on the mesh for the Fermi surface, λ comes out 5% higher. That is usually mostly the coarser mesh's own error, and no error bar. The full mesh's density of states is within 3% of the converged one. The phonons' own mesh wasn't refined. The phonons were calculated directly at only some of the wavevectors that would double the primitive cell, so an instability there could be missed. They are only interpolated at q = (0, 0, 0.5) and q = (0.5, 0, 0.5) in the reciprocal axes of the cell that is given."]}, "run_times": {"this_property": ["r²SCAN single point, 2 runs (16 atoms): 6 s (45 k-points) and 16 s (490 k-points) on 4 vCPUs (AMD EPYC).", "r²SCAN relaxation (16 atoms, 200 k-points, 2 steps): 9 s on 16 vCPUs (Intel Xeon).", "r²SCAN DFPT electron–phonon coupling with its ground state, Boltzmann resistivity and Eliashberg equations (16 atoms, 96 k-points, 12-point q-mesh, 2,592-point fine k- and q-mesh): 4.7 h on 60 vCPUs (Intel Xeon).", "Together these used 281 vCPU-hours."]}}